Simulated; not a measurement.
{"formula": "GeO2", "space_group": "Pbcn", "property": "refractive index and optical absorption", "method": {"name": "r²SCAN by independent particles, moved to HSE06's gap, without excitons, local fields, phonons or spin–orbit coupling", "program": "dft", "known_error": "In our tests on 54 crystals with direct gaps over 1.2 eV, it missed the refractive index measured below the gap by 3% on average, while Abbe numbers were about a quarter too high, and absorption near the edge was often only half the measured."}, "notes": ["The remaining notes are on the crystal's structure and ground state.", "A crystal with this formula and space group has been made, but this one began from another, predicted structure, and needn't have the same arrangement of atoms.", "A real form can lie above another if it is made at high pressure or temperature. DFT can also misrank two forms, as r²SCAN puts rutile above anatase, and hcp Co above bcc.", "The gap in r²SCAN is typically 20 to 30% too narrow, by our tests."], "values": {"refractive_index_at_long_wavelengths": 1.92, "electronic_permittivity": 3.7, "refractive_index_at_589_nm": 1.95, "refractive_index_at_589_nm_by_polarisation": {"along a": 1.93, "along b": 1.95, "along c": 1.97}, "birefringence_at_long_wavelengths": 0.049, "birefringence_at_589_nm": 0.048, "abbe_number": 50, "onset_of_direct_absorption_at_1_per_μm_eV": 4.31, "onset_above_band_gap_eV": 0.3, "onset_of_direct_absorption_at_10_per_μm_eV": 5.84, "direct_absorption_at_589_nm_per_μm": 0, "efficiency_of_an_ideal_solar_cell_0.5_μm_thick_by_direct_absorption_percent": 0.0}, "measured": ["Measured on GeO2 (P42/mnm): electronic permittivity 4.4 (along c).", "Measured on GeO2 (P42/mnm): electronic permittivity 4.1 (in the basal plane).", "Measured on GeO2 (phase not stated): refractive index 1.708 (at 589 nm, cation coordination 4, mean if anisotropic).", "Measured on GeO2 (quartz type, P3121): refractive index 1.697 (single crystal, at 589 nm, in the basal plane).", "Measured on GeO2 (α-quartz type, P3121): refractive index 1.735 (along c).", "Measured on GeO2 (quartz, P3121): refractive index 1.735.", "Measured on GeO2 (α-quartz type, P3121): refractive index 1.695 (in the basal plane).", "Measured on GeO2 (amorphous): refractive index 1.607 (at 589 nm).", "Measured on GeO2 (P3121): refractive index 1.735 (at 589 nm, along c, polarizing microscope).", "Measured on GeO2 (hexagonal, P3121): size of the birefringence 0.04."], "structure": {"cell": {"a": 4.341, "b": 5.31, "c": 14.433}, "sites": [["Ge", "4c", 0, 0.0516, 0.25], ["Ge", "8d", 0.0037, 0.3554, 0.084], ["O", "8d", 0.2088, 0.3724, 0.5293], ["O", "8d", 0.2123, 0.0854, 0.3621], ["O", "8d", 0.2298, 0.3243, 0.195]], "relaxed_in": "r²SCAN", "starting_structure": "a guess, made by putting other elements into another crystal's structure, and relaxing or resizing it with learned potentials"}, "ground_state": {"method": "r²SCAN", "program": "dft", "energy_above_hull_meV_per_atom": 19, "magnetic_order": "none"}, "notes_on_the_results": {"notes": ["Every transition is moved up by 1.22 eV, which makes the least direct gap 4.01 eV, as in HSE06. That is also its band gap.", "The transition across r²SCAN's least direct gap, at Γ, is forbidden or nearly so: its Kane energy 2|p|²/m is under 0.01 eV. The first transition at that point whose mean Kane energy is 1 eV or more lies 0.24 eV higher.", "Direct absorption that is under 1 per μm, but can still matter in a thick piece, begins at the least direct gap of 4.01 eV.", "Some polarisation reaches 1 per μm at 4.26 eV, and at 4.72 eV all of them do, a spread of 0.46 eV. By axis, it is first reached at 4.26 eV along a, 4.72 eV along b and 4.55 eV along c.", "Up to 11 eV, the mean ε₂, smoothed by 0.1 eV, has a peak of 3.5 at 10.1 eV.", "The onsets share the error of HSE06's gap. In our tests on crystals other than halides to which it gave 4 to 6 eV, HSE06 missed 14 measured band gaps by 0.4 eV on average, nearly always too narrow, and 28 edges of absorption by as much, either way.", "The remaining notes are on the crystal's structure and ground state.", "The crystal lies 19 meV per atom above another structure of this formula, one from the Materials Project in space group P4_2/mnm."]}, "run_times": {"this_property": ["HSE06 single point with band energies (36 atoms, 36 k-points, bands at 4 k-points): 50 s on 16 vCPUs (Intel Xeon).", "r²SCAN single point with independent-particle optics (36 atoms, 48 k-points, 12-point k-mesh for the optics, 240 bands, k·p interpolation between the k-points): 47 s on 4 vCPUs (AMD EPYC).", "r²SCAN single point with independent-particle optics (36 atoms, 48 k-points, 1 k-point for the optics, 50 empty bands): 21 s on 4 vCPUs (AMD EPYC).", "Together these used 18 vCPU-minutes."]}}